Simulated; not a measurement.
{"formula": "La3Pd2PtSn3", "space_group": "P-62m", "property": "Mössbauer parameters", "of": {"nucleus": "119Sn"}, "method": {"name": "r²SCAN", "program": "dft", "known_error": "In our tests its isomer shifts missed 27 measured ones by 0.12 mm/s on average, and its splittings were typically a quarter off, and too large for tin(II)."}, "notes": ["The parameters are for atoms at rest. Velocities are for the γ ray of 23.87 keV. The splitting has the sign of eQVzz, for the excited level's tabulated quadrupole moment Q of −132 mb (Stone, IAEA, INDC(NDS)-0833, 2021).", "The isomer shift is against CaSnO₃ or SnO₂, from the density at the nucleus by a straight line that is fitted to the measured shifts of 27 sites. How well it ranks similar crystals hasn't been tested.", "Spin–orbit coupling is left out, which can move the gradients at and beside Pt and Sn. In our tests it moved some heavy elements' by next to nothing, and Bi's in Bi₂Se₃ by over half."], "values": {"sites": {"Sn": {"isomer_shift_mm_per_s": 1.82, "quadrupole_splitting_mm_per_s": -0.76, "Vzz_1e21_V_per_m2": 8.58, "asymmetry": 0.66, "Vzz_axis": "at right angles to c"}}}, "structure": {"cell": {"a": 7.709, "c": 4.195}, "sites": [["La", "3f", 0.4127, 0, 0], ["Pd", "2d", "1/3", "2/3", 0.5], ["Pt", "1a", 0, 0, 0], ["Sn", "3g", 0.7526, 0, 0.5]], "relaxed_in": "r²SCAN", "starting_structure": "a calculated one from the Open Quantum Materials Database"}, "ground_state": {"method": "r²SCAN", "program": "dft", "energy_above_hull_meV_per_atom": 14, "magnetic_order": "none"}, "notes_on_the_results": {"notes": ["By Löwdin's projections, Sn's valence shell holds 1.38 s and 2.89 p electrons, of which the p orbital along the axis of Vzz holds 0.88 electrons, and the two across it 1.01 each on average. These counts move charge from anions to cations, so they compare only between sites with like neighbours, and to about 0.03 electron. In our tests an imbalance of under 0.2 electron followed the gradient poorly. In a few test crystals an s electron was worth about +3.6 mm/s of shift, and a p electron −0.4."]}, "run_times": {"this_property": ["r²SCAN single point with electric field gradients (9 atoms, 2,420 k-points): 27 s on 16 vCPUs (AMD EPYC).", "r²SCAN single point with electric field gradients (9 atoms, 1,215 k-points): 63 s on 4 vCPUs (AMD EPYC).", "r²SCAN single point (9 atoms, 588 k-points): 50 s on 4 vCPUs (AMD EPYC).", "Together these used 15 vCPU-minutes."]}}